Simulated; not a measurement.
{"step": "CH4* → CH3* + H*", "face": "tetragonal MoSi₂(112)", "about": "Part of a network of reactions for the thermal atomic layer deposition of MoSi2 on itself. The slab was cut from the crystal at rev-vdW-DF2's lattice (a = 3.215, c = 7.867 Å), and is 8.3 Å thick, with its lowest 57% of atoms held and Si outermost. In rev-vdW-DF2 it had the lowest surface energy of 19 endings of 9 low-index faces that aren't polar, each in its smallest cell, at chemical potentials midway between those of the film's equilibria with its two neighbouring solids. In rev-vdW-DF2's tests of this slab with Cl, CO and an adatom, a finer k-mesh than the energies' moved an energy of adsorption by up to 0.02 eV (1.8%), a wider cell (where the site was the same) by 0.03 eV (2.3%), and more held layers by 0.09 eV (7.4%), where the percentages are of those energies' mean size. Its outer atoms shift off their symmetric places, in patterns that lie within 0.02 eV a cell of one another. The film is taken to be this form of the crystal, though it may grow in another, or be amorphous.", "method": "Plane-wave PAW DFT in our DFT code. rev-vdW-DF2 made the structures and vibrations, from starts that learned potentials proposed, and r²SCAN+rVV10, optB88-vdW and RPBE are single points on those structures. optB88-vdW is close kin to rev-vdW-DF2, so their agreement shows little, and RPBE has no dispersion, so it binds large fragments too weakly. A star marks what is adsorbed. Each fragment is alone in its cell on a clean face, where a film that grows is crowded and rough. Energies are electronic, with no zero-point energy unless they say so. The slab is Mo24Si60, with its lowest 48 atoms held, in a cell of 1.24 nm² by 25 Å, with a dipole correction. Its k-mesh is 2×2 shifted for structures and 3×3 for energies, which are extrapolated from a Gaussian smearing of 0.2 eV. Each energy had a search for lower electronic states. rev-vdW-DF2's also tested for a magnet, and the other methods have spin only where it found one. Wavenumbers are with the slab held still, so by the reduced mass the stretch of a bond to one of its atoms is too low, by up to about half where that atom is much the lighter. Reactants and products are each at their lowest found, and apart, from runs that aren't among those timed here. Free molecules and solids were relaxed in rev-vdW-DF2 too, in cells and meshes of their own, and each method has one cutoff for them and the slab. Atoms count as bonded within 1.22 times the sum of their covalent radii plus 0.1 Å, and hollows of different stacking aren't told apart.", "search": "The learned potential PET-MAD began 18 scans and 40 guesses with the bonds half made, and refined the lowest, which it also tried at 24 other places. Another learned potential climbed from 32 copies of the lowest tops. DFT tried 4 of the lowest paths, and a lower one may exist. Moves between sites and conformers are taken to be faster than the step. One calculator jumped between all these structures, which is the likely cause of any warning on its trajectory's energy.", "known_errors": ["Against 15 barriers of small molecules on Ru, Rh, Ir and NiAl, derived from measurements (three are those of functionals that match molecular beams, one of them RPBE), the mean absolute error was 0.41 eV (46% of the mean size) in rev-vdW-DF2, 0.50 (55%) in r²SCAN+rVV10, 0.35 (39%) in optB88-vdW and 0.16 (18%) in RPBE. On average rev-vdW-DF2 put the 7 from the gas 0.56 eV (77%) too low, the 5 splittings on the surface 0.29 eV (31%) too low and the 3 recombinations 0.28 eV (22%) too high. In rev-vdW-DF2, 29 differences between them of over 0.2 eV (0.87 on average) were 58% off, and 86% had the right sign. So rev-vdW-DF2 missed our pass mark (0.2 eV and 25%, with differences under 50% off and 85% right in sign). RPBE met it. Trends between faces are barely tested. No measured case had a halogen, a precursor or a large ligand, or was on Mo or a silicide.", "A random 162 steps were searched again on PET-MAD alone, about three times as hard and from another seed. In rev-vdW-DF2 its top was over 0.1 eV lower (about 14% of a typical barrier) in 24, and that much higher in 11. Only 10 of the lower ones were converged saddles that lead to the products, and those were at most 0.5 eV lower.", "As a test of the program alone, VASP made r²SCAN+rVV10 single points on the same structures for 1099 steps of smaller fragments without spin. Its barriers differed from our DFT code's by a mean 0.004 eV (0.6% of their mean size), and by at most 0.03."], "outcome": "The top is a saddle that was converged on DFT's forces, with a negative curvature along its mode. DFT relaxations from its two sides gave the structures before and after it. Those could stop at 0.05 eV/Å, so either may be a shelf and no true minimum.", "top_above_the_reactants_eV": {"rev-vdW-DF2": 1.44, "r²SCAN+rVV10": 1.42, "optB88-vdW": 1.55, "RPBE": 1.59, "range": "0.17 eV, 11% of their mean size (0.13 eV without RPBE)"}, "top_above_the_free_molecule_eV": {"rev-vdW-DF2": 1.3, "r²SCAN+rVV10": 1.27, "optB88-vdW": 1.37, "RPBE": 1.66, "range": "0.39 eV, 28% of their mean size (0.10 eV without RPBE)", "signs": "agree"}, "reaction_energy_eV": {"rev-vdW-DF2": -0.76, "r²SCAN+rVV10": -0.94, "optB88-vdW": -0.76, "RPBE": -0.65, "range": "0.29 eV, 37% of their mean size (0.18 eV without RPBE)", "signs": "agree"}, "rates": {"about": "By transition-state theory, at kT/h over the highest in free energy of the top and the two sides, with no tunnelling, diffusion or count of equivalent paths. Where two fragments meet, a constant is per site, and is to be multiplied by both coverages. The adsorbate's atoms vibrate harmonically on a rigid slab, with imaginary modes and those under 50 cm⁻¹ raised to that, which understates the entropy of what is loosely bound.", "°C": [200, 300, 400], "forward": {"rev-vdW-DF2_zero_point_change_to_the_top_eV": -0.13, "rev-vdW-DF2_prefactor_over_the_top_at_300_°C_per_s": "2.0e+10", "log10_rate_constant_per_s": {"rev-vdW-DF2": [-3.6, -1.2, 0.4], "r²SCAN+rVV10": [-3.4, -1.0, 0.6], "optB88-vdW": [-4.7, -2.2, -0.3], "RPBE": [-5.2, -2.5, -0.7], "range": [1.8, 1.5, 1.3], "range_without_RPBE": [1.3, 1.2, 0.9]}}, "backward": {"rev-vdW-DF2_zero_point_change_to_the_top_eV": -0.07, "rev-vdW-DF2_prefactor_over_the_top_at_300_°C_per_s": "1.1e+13", "log10_rate_constant_per_s": {"rev-vdW-DF2": [-9.7, -5.7, -2.9], "r²SCAN+rVV10": [-11.3, -7.0, -4.0], "optB88-vdW": [-10.9, -6.6, -3.7], "RPBE": [-10.1, -6.0, -3.2], "range": [1.6, 1.3, 1.1], "range_without_RPBE": [1.6, 1.3, 1.1]}}, "from_the_gas": {"about": "Of an ideal gas that is trapped at every collision, and then either leaves or takes this step, on 15 sites a nm².", "collisions_per_site_and_s_at_10_Pa": [20000.0, 18000.0, 17000.0], "log10_chance_per_collision": {"rev-vdW-DF2": [-14.9, -12.6, -10.9], "r²SCAN+rVV10": [-14.6, -12.3, -10.7], "optB88-vdW": [-15.6, -13.1, -11.4], "RPBE": [-18.7, -15.7, -13.5], "range": [4.1, 3.4, 2.8], "range_without_RPBE": [1.0, 0.8, 0.7]}}}, "in_rev-vdW-DF2": {"apart": {"CH4*": "no bond to the slab", "CH3*": "C to 1 Si", "H*": "H to 1 Si"}, "along_the_path": {"before": {"eV_against_the_top_on_the_structures_mesh": -1.49, "parting_C1–H3_Å": 1.1, "bonded": "no bond to the slab"}, "top": {"eV_against_the_top_on_the_structures_mesh": 0.0, "parting_C1–H3_Å": 1.43, "bonded": "C to 1 Si; H to 1 Si"}, "after": {"eV_against_the_top_on_the_structures_mesh": -1.6, "parting_C1–H3_Å": 3.17, "bonded": "C to 1 Si; H to 1 Si"}}, "at_the_top": {"bonds_to_the_slab_Å": {"C1–Si(s)": [2.15], "H3–Si(s)": [1.76]}, "own_bonds_Å": {"C1–H2": 1.1, "C1–H4": 1.1, "C1–H5": 1.1}, "bader_charge_e": -0.37, "bader_charges_e": {"C1": -0.45, "H2": 0.05, "H3": -0.08, "H4": 0.06, "H5": 0.05}, "work_function_eV": {"clean": 4.58, "with_it": 4.18}, "largest_move_of_a_slab_atom_Å": 0.14, "wavenumbers_cm-1": "1259i 87 130 156 395 514 795 937 1125 1364 1403 1422 2900 2976 3040", "structure_Å": "C1 0.00 0.00 2.12; H2 -0.46 -0.85 2.64; H3 0.40 -0.84 1.04; H4 -0.59 0.90 2.37; H5 1.03 0.19 2.46; Si(s) -0.40 0.37 0.05"}}, "notes": ["No barrier was sought between the gas and its adsorbed state."], "run_times": ["a search for a fragment's poses with the learned potential PET-MAD (89 atoms): 218 s on 16 vCPUs (AMD EPYC).", "a search for a step's saddles with the learned potential PET-MAD (89 atoms): 1,606 s on 16 vCPUs (AMD EPYC).", "rev-vdW-DF2 search for a saddle and its ends in our DFT code, with the learned potential PET-MAD choosing the steps, 2 runs (89 atoms): 505 to 766 s each on 16 vCPUs (AMD EPYC).", "rev-vdW-DF2 relaxation of a slab in our DFT code (84 atoms): 23 s on 16 vCPUs (AMD EPYC).", "rev-vdW-DF2 single point on a slab in our DFT code, with a search for lower electronic states, 3 runs (84 to 89 atoms): 16 to 244 s each on 16 vCPUs (AMD EPYC).", "r²SCAN+rVV10 single point on a slab in our DFT code, with a search for lower electronic states, 2 runs (84 to 89 atoms): 92 to 167 s each on 16 vCPUs (AMD EPYC).", "optB88-vdW single point on a slab in our DFT code, with a search for lower electronic states, 2 runs (84 to 89 atoms): 29 to 46 s each on 16 vCPUs (AMD EPYC).", "RPBE single point on a slab in our DFT code, with a search for lower electronic states, 2 runs (84 to 89 atoms): 37 to 41 s each on 16 vCPUs (AMD EPYC).", "searches for saddles and their ends with a learned potential, and not DFT (89 atoms): 25 s on one shared H100.", "rev-vdW-DF2 force constants of an adsorbate by finite differences in our DFT code (89 atoms): 476 s on 16 vCPUs (AMD EPYC)."]}